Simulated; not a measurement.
{"series": "H that leaves one passivated site, to end in a back bond (at H109, a dangling bond on Si, backed by three Si (a model of the Pb1 centre)) in a stack of SiO₂ on Si(001) (model 3), by the charge", "what_changes": "the charge", "about": "These values are gathered from the members' own records, and the series may have further members that aren't given here. A pair of members is compared in the methods that have both. The methods disagree on it if two put it in opposite orders, each by more than any stated margin, and it's otherwise too close to tell if one is within that margin. Signs are counted likewise. A percentage is null where the mean size is within the margin. Agreement between methods doesn't show that they're right.", "quantities": [{"quantity": "the barrier from the start, in eV", "methods_and_checks": [{"for": ["−1"], "about": "Plane-wave PAW DFT, with waves that fade out about a cutoff of 510 eV and end at 561, the one k-point (¼, ¼, ¼) and 0.01 eV of Gaussian smearing. A learned potential proposed each route, and r²SCAN and HSE06 each relaxed its ends and its elastic band, unless a member's note says otherwise. The other hybrids are single points on HSE06's path, and the other functionals on r²SCAN's. Each member has its own lowest route, so the partner atoms can differ, as well as what the series changes. A route has a start and an end. Each is this route's own local minimum, with the reactants or the products side by side, and their lowest form can lie well under it. Against 10 measured activation energies of H₂'s reaction with dangling bonds and of the H's loss, with zero-point terms, HSE06 was 0.35 eV off on average (16% of their size). That missed our marks, but beat predicting no change between like cases. The others' mean misses were: HISS 0.36 eV (17%), r²SCAN 0.39 eV (18%). At the Si and Ge of a channel, its barriers counted from H₂ in the gas were on average 0.33 eV too low (21%), and its energies to free an H atom 0.48 eV too high (18%). Some of the measured barriers count from H₂ dissolved in the oxide, which could move that first error by 0.1 eV (6%) either way. Those are all in Si, SiGe, SiC or SiO₂, and no other material's, passivant's or step's energy was checked. For SiO₂ on Si(001) (model 3), the HSE06 barrier for holes from Si into amorphous SiO₂, as a mean over its interfaces, is 0.69 eV (15%) under the median of 4 laboratories' measurements. For SiO₂ on Si(001) (model 3), the HSE06 barrier for electrons from the valence edge of Si into amorphous SiO₂, as a mean over its interfaces, is 0.55 eV (13%) under the median of 2 laboratories' measurements. On SiO₂ on Si(001) (model 3): The disorder of so small a cell leaves a built-in field of about 0.5 V/nm in the film, in HSE06, which shifts its levels with depth."}, {"for": ["no added charge"], "about": "Plane-wave PAW DFT, with waves that fade out about a cutoff of 510 eV and end at 561, the one k-point (¼, ¼, ¼) and 0.01 eV of Gaussian smearing. A learned potential proposed each route, and r²SCAN and HSE06 each relaxed its ends and its elastic band, unless a member's note says otherwise. The other hybrids are single points on HSE06's path, and the other functionals on r²SCAN's. Each member has its own lowest route, so the partner atoms can differ, as well as what the series changes. A route has a start and an end. Each is this route's own local minimum, with the reactants or the products side by side, and their lowest form can lie well under it. Against 10 measured activation energies of H₂'s reaction with dangling bonds and of the H's loss, with zero-point terms, HSE06 was 0.35 eV off on average (16% of their size). That missed our marks, but beat predicting no change between like cases. The others' mean misses were: HISS 0.36 eV (17%), r²SCAN 0.39 eV (18%). At the Si and Ge of a channel, its barriers counted from H₂ in the gas were on average 0.33 eV too low (21%), and its energies to free an H atom 0.48 eV too high (18%). Some of the measured barriers count from H₂ dissolved in the oxide, which could move that first error by 0.1 eV (6%) either way. Those are all in Si, SiGe, SiC or SiO₂, and no other material's, passivant's or step's energy was checked. On SiO₂ on Si(001) (model 3): The disorder of so small a cell leaves a built-in field of about 0.5 V/nm in the film, in HSE06, which shifts its levels with depth."}], "members": [{"member": "−1", "note": "It breaks Si97–Si102. It forms Si97–H209. The hybrids' values are single points on r²SCAN's path. In HSE06, HISS and r²SCAN throughout the step a carrier stays in the stack's own bands, or on atoms further from the site, so the reacting atoms have another charge than the cell's, and the energies have no correction.", "HSE06": 1.96, "HISS": 2.11, "r²SCAN": 1.92}, {"member": "no added charge", "note": "It breaks Si97–Si102. It forms Si97–H209.", "HSE06": 1.94, "HISS": 2.1, "r²SCAN": 1.91, "RPBE": 1.8}], "agreement": {"margin": 0.05, "all methods": {"on_each_member's_sign": {"agree": 2, "disagree": 0}, "on_each_pair's_order": {"agree": 0, "disagree": 0, "too_close_to_tell": 1}}, "HISS against HSE06": {"on_each_member's_sign": {"agree": 2, "disagree": 0}, "on_each_pair's_order": {"agree": 0, "disagree": 0, "too_close_to_tell": 1}, "mean_difference": 0.155, "mean_absolute_difference_as_percent_of_the_mean_size": 7.9, "mean_absolute_difference_in_changes_between_members_as_percent_of_their_mean_size": null}, "r²SCAN against HSE06": {"on_each_member's_sign": {"agree": 2, "disagree": 0}, "on_each_pair's_order": {"agree": 0, "disagree": 0, "too_close_to_tell": 1}, "mean_difference": -0.035, "mean_absolute_difference_as_percent_of_the_mean_size": 1.8, "mean_absolute_difference_in_changes_between_members_as_percent_of_their_mean_size": null}}}, {"quantity": "the reverse barrier, in eV", "methods_and_checks": [{"for": ["−1"], "about": "Plane-wave PAW DFT, with waves that fade out about a cutoff of 510 eV and end at 561, the one k-point (¼, ¼, ¼) and 0.01 eV of Gaussian smearing. A learned potential proposed each route, and r²SCAN and HSE06 each relaxed its ends and its elastic band, unless a member's note says otherwise. The other hybrids are single points on HSE06's path, and the other functionals on r²SCAN's. Each member has its own lowest route, so the partner atoms can differ, as well as what the series changes. A route has a start and an end. Each is this route's own local minimum, with the reactants or the products side by side, and their lowest form can lie well under it. Against 10 measured activation energies of H₂'s reaction with dangling bonds and of the H's loss, with zero-point terms, HSE06 was 0.35 eV off on average (16% of their size). That missed our marks, but beat predicting no change between like cases. The others' mean misses were: HISS 0.36 eV (17%), r²SCAN 0.39 eV (18%). At the Si and Ge of a channel, its barriers counted from H₂ in the gas were on average 0.33 eV too low (21%), and its energies to free an H atom 0.48 eV too high (18%). Some of the measured barriers count from H₂ dissolved in the oxide, which could move that first error by 0.1 eV (6%) either way. Those are all in Si, SiGe, SiC or SiO₂, and no other material's, passivant's or step's energy was checked. For SiO₂ on Si(001) (model 3), the HSE06 barrier for holes from Si into amorphous SiO₂, as a mean over its interfaces, is 0.69 eV (15%) under the median of 4 laboratories' measurements. For SiO₂ on Si(001) (model 3), the HSE06 barrier for electrons from the valence edge of Si into amorphous SiO₂, as a mean over its interfaces, is 0.55 eV (13%) under the median of 2 laboratories' measurements. On SiO₂ on Si(001) (model 3): The disorder of so small a cell leaves a built-in field of about 0.5 V/nm in the film, in HSE06, which shifts its levels with depth."}, {"for": ["no added charge"], "about": "Plane-wave PAW DFT, with waves that fade out about a cutoff of 510 eV and end at 561, the one k-point (¼, ¼, ¼) and 0.01 eV of Gaussian smearing. A learned potential proposed each route, and r²SCAN and HSE06 each relaxed its ends and its elastic band, unless a member's note says otherwise. The other hybrids are single points on HSE06's path, and the other functionals on r²SCAN's. Each member has its own lowest route, so the partner atoms can differ, as well as what the series changes. A route has a start and an end. Each is this route's own local minimum, with the reactants or the products side by side, and their lowest form can lie well under it. Against 10 measured activation energies of H₂'s reaction with dangling bonds and of the H's loss, with zero-point terms, HSE06 was 0.35 eV off on average (16% of their size). That missed our marks, but beat predicting no change between like cases. The others' mean misses were: HISS 0.36 eV (17%), r²SCAN 0.39 eV (18%). At the Si and Ge of a channel, its barriers counted from H₂ in the gas were on average 0.33 eV too low (21%), and its energies to free an H atom 0.48 eV too high (18%). Some of the measured barriers count from H₂ dissolved in the oxide, which could move that first error by 0.1 eV (6%) either way. Those are all in Si, SiGe, SiC or SiO₂, and no other material's, passivant's or step's energy was checked. On SiO₂ on Si(001) (model 3): The disorder of so small a cell leaves a built-in field of about 0.5 V/nm in the film, in HSE06, which shifts its levels with depth."}], "members": [{"member": "−1", "note": "It breaks Si97–Si102. It forms Si97–H209. The hybrids' values are single points on r²SCAN's path. In HSE06, HISS and r²SCAN throughout the step a carrier stays in the stack's own bands, or on atoms further from the site, so the reacting atoms have another charge than the cell's, and the energies have no correction.", "HSE06": 0.05, "HISS": 0.09, "r²SCAN": 0.04}, {"member": "no added charge", "note": "It breaks Si97–Si102. It forms Si97–H209.", "HSE06": 0.05, "HISS": 0.1, "r²SCAN": 0.04, "RPBE": 0.03}], "agreement": {"margin": 0.05, "all methods": {"on_each_member's_sign": {"agree": 0, "disagree": 0, "too_close_to_tell": 2}, "on_each_pair's_order": {"agree": 0, "disagree": 0, "too_close_to_tell": 1}}, "HISS against HSE06": {"on_each_member's_sign": {"agree": 0, "disagree": 0, "too_close_to_tell": 2}, "on_each_pair's_order": {"agree": 0, "disagree": 0, "too_close_to_tell": 1}, "mean_difference": 0.045, "mean_absolute_difference_as_percent_of_the_mean_size": null, "mean_absolute_difference_in_changes_between_members_as_percent_of_their_mean_size": null}, "r²SCAN against HSE06": {"on_each_member's_sign": {"agree": 0, "disagree": 0, "too_close_to_tell": 2}, "on_each_pair's_order": {"agree": 0, "disagree": 0, "too_close_to_tell": 1}, "mean_difference": -0.01, "mean_absolute_difference_as_percent_of_the_mean_size": null, "mean_absolute_difference_in_changes_between_members_as_percent_of_their_mean_size": null}}}, {"quantity": "the reaction energy, in eV", "methods_and_checks": [{"for": ["−1"], "about": "Plane-wave PAW DFT, with waves that fade out about a cutoff of 510 eV and end at 561, the one k-point (¼, ¼, ¼) and 0.01 eV of Gaussian smearing. A learned potential proposed each route, and r²SCAN and HSE06 each relaxed its ends and its elastic band, unless a member's note says otherwise. The other hybrids are single points on HSE06's path, and the other functionals on r²SCAN's. Each member has its own lowest route, so the partner atoms can differ, as well as what the series changes. A route has a start and an end. Each is this route's own local minimum, with the reactants or the products side by side, and their lowest form can lie well under it. Against 10 measured activation energies of H₂'s reaction with dangling bonds and of the H's loss, with zero-point terms, HSE06 was 0.35 eV off on average (16% of their size). That missed our marks, but beat predicting no change between like cases. The others' mean misses were: HISS 0.36 eV (17%), r²SCAN 0.39 eV (18%). At the Si and Ge of a channel, its barriers counted from H₂ in the gas were on average 0.33 eV too low (21%), and its energies to free an H atom 0.48 eV too high (18%). Some of the measured barriers count from H₂ dissolved in the oxide, which could move that first error by 0.1 eV (6%) either way. Those are all in Si, SiGe, SiC or SiO₂, and no other material's, passivant's or step's energy was checked. For SiO₂ on Si(001) (model 3), the HSE06 barrier for holes from Si into amorphous SiO₂, as a mean over its interfaces, is 0.69 eV (15%) under the median of 4 laboratories' measurements. For SiO₂ on Si(001) (model 3), the HSE06 barrier for electrons from the valence edge of Si into amorphous SiO₂, as a mean over its interfaces, is 0.55 eV (13%) under the median of 2 laboratories' measurements. On SiO₂ on Si(001) (model 3): The disorder of so small a cell leaves a built-in field of about 0.5 V/nm in the film, in HSE06, which shifts its levels with depth."}, {"for": ["no added charge"], "about": "Plane-wave PAW DFT, with waves that fade out about a cutoff of 510 eV and end at 561, the one k-point (¼, ¼, ¼) and 0.01 eV of Gaussian smearing. A learned potential proposed each route, and r²SCAN and HSE06 each relaxed its ends and its elastic band, unless a member's note says otherwise. The other hybrids are single points on HSE06's path, and the other functionals on r²SCAN's. Each member has its own lowest route, so the partner atoms can differ, as well as what the series changes. A route has a start and an end. Each is this route's own local minimum, with the reactants or the products side by side, and their lowest form can lie well under it. Against 10 measured activation energies of H₂'s reaction with dangling bonds and of the H's loss, with zero-point terms, HSE06 was 0.35 eV off on average (16% of their size). That missed our marks, but beat predicting no change between like cases. The others' mean misses were: HISS 0.36 eV (17%), r²SCAN 0.39 eV (18%). At the Si and Ge of a channel, its barriers counted from H₂ in the gas were on average 0.33 eV too low (21%), and its energies to free an H atom 0.48 eV too high (18%). Some of the measured barriers count from H₂ dissolved in the oxide, which could move that first error by 0.1 eV (6%) either way. Those are all in Si, SiGe, SiC or SiO₂, and no other material's, passivant's or step's energy was checked. On SiO₂ on Si(001) (model 3): The disorder of so small a cell leaves a built-in field of about 0.5 V/nm in the film, in HSE06, which shifts its levels with depth."}], "members": [{"member": "−1", "note": "It breaks Si97–Si102. It forms Si97–H209. The hybrids' values are single points on r²SCAN's path. In HSE06, HISS and r²SCAN throughout the step a carrier stays in the stack's own bands, or on atoms further from the site, so the reacting atoms have another charge than the cell's, and the energies have no correction.", "HSE06": 1.91, "HISS": 2.03, "r²SCAN": 1.87}, {"member": "no added charge", "note": "It breaks Si97–Si102. It forms Si97–H209.", "HSE06": 1.89, "HISS": 2.0, "r²SCAN": 1.87, "RPBE": 1.78}], "agreement": {"margin": 0.05, "all methods": {"on_each_member's_sign": {"agree": 2, "disagree": 0}, "on_each_pair's_order": {"agree": 0, "disagree": 0, "too_close_to_tell": 1}}, "HISS against HSE06": {"on_each_member's_sign": {"agree": 2, "disagree": 0}, "on_each_pair's_order": {"agree": 0, "disagree": 0, "too_close_to_tell": 1}, "mean_difference": 0.115, "mean_absolute_difference_as_percent_of_the_mean_size": 6.1, "mean_absolute_difference_in_changes_between_members_as_percent_of_their_mean_size": null}, "r²SCAN against HSE06": {"on_each_member's_sign": {"agree": 2, "disagree": 0}, "on_each_pair's_order": {"agree": 0, "disagree": 0, "too_close_to_tell": 1}, "mean_difference": -0.03, "mean_absolute_difference_as_percent_of_the_mean_size": 1.6, "mean_absolute_difference_in_changes_between_members_as_percent_of_their_mean_size": null}}}]}